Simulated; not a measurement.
{"series": "Capture at the levels of Ta_Hf–Y_Zr in Hf₀.₅Zr₀.₅O₂ in hafnia's polar orthorhombic form, with Hf and Zr in alternate (001) planes", "what_changes": "the charge", "about": "These values are gathered from the members' own records, and the series may have further members that aren't given here. A pair of members is compared in the methods that have both. The methods disagree on it if two put it in opposite orders, each by more than any stated margin, and it's otherwise too close to tell if one is within that margin. Signs are counted likewise. A percentage is null where the mean size is within the margin. Agreement between methods doesn't show that they're right.", "quantities": [{"quantity": "the level above the valence band, in eV", "methods_and_checks": ["DFT, in supercells of 120 to 224 sites, with the screened hybrid HSE06, r²SCAN with 1/ε∞ of exact exchange (DD-r²SCAN), the middle-range hybrid HISS and plain r²SCAN. Each has its own band edges and its own curves, along the line between the two charges' minima. A small v is a vacancy. HSE06's levels passed their lab check, missing 55 measured ones, mostly in Si, Ge and GaN, by 0.13 eV on average (10% of the gap), while HISS's and r²SCAN's failed it. HSE06's differences within a host missed by 0.14 eV, nearly their own mean size, its only three in oxides were about 0.4 eV too shallow, and no gate oxide or silicon nitride was checked."], "members": [{"member": "(+1/0)", "note": "Its own record has further notes. It's outside the gap in r²SCAN. The search for starts, in HSE06 or r²SCAN, met a state well under its own lowest Ta_Hf–Y_Zr(+1), at this charge or another, in which the host had rearranged further or another defect had formed. That state wasn't taken as a start.", "HSE06": 0.49, "DD-r²SCAN": 0.86, "HISS": 0.96, "r²SCAN": -0.08}, {"member": "(0/-1)", "HSE06": 4.79, "DD-r²SCAN": 5.11, "HISS": 5.31, "r²SCAN": 4.05}, {"member": "(-2/-3)", "note": "-2 is never the stable charge. Its own record has further notes.", "HSE06": 5.17, "DD-r²SCAN": 5.53, "HISS": 5.87, "r²SCAN": 4.35}], "agreement": {"margin": 0.03, "all methods": {"on_each_pair's_order": {"disagree": 0}}, "DD-r²SCAN against HSE06": {"on_each_member's_sign": {"disagree": 0}, "on_each_pair's_order": {"disagree": 0}, "mean_difference": 0.35, "mean_absolute_difference_as_percent_of_the_mean_size": 10.0, "mean_absolute_difference_in_changes_between_members_as_percent_of_their_mean_size": 1.1}, "HISS against HSE06": {"on_each_member's_sign": {"disagree": 0}, "on_each_pair's_order": {"disagree": 0}, "mean_difference": 0.563, "mean_absolute_difference_as_percent_of_the_mean_size": 16.2, "mean_absolute_difference_in_changes_between_members_as_percent_of_their_mean_size": 4.9}, "r²SCAN against HSE06": {"on_each_pair's_order": {"disagree": 0}, "mean_difference": -0.71, "mean_absolute_difference_as_percent_of_the_mean_size": 20.4, "mean_absolute_difference_in_changes_between_members_as_percent_of_their_mean_size": 5.3}}}, {"quantity": "the mean of the two charges' relaxation energies, in eV", "methods_and_checks": ["DFT, in supercells of 120 to 224 sites, with the screened hybrid HSE06, r²SCAN with 1/ε∞ of exact exchange (DD-r²SCAN), the middle-range hybrid HISS and plain r²SCAN. Each has its own band edges and its own curves, along the line between the two charges' minima. A small v is a vacancy. These missed their lab check: 20 in HSE06, mostly in GaN, were too large by 0.17 eV on average (53% of their mean), as an offset and not a factor, though changes within a host were good to 28%."], "members": [{"member": "(+1/0)", "note": "Its own record has further notes. HSE06's, DD-r²SCAN's, HISS's and r²SCAN's rest on an extended curve.", "HSE06": 1.15, "DD-r²SCAN": 1.23, "HISS": 1.37}, {"member": "(0/-1)", "note": "r²SCAN's rests on an extended curve.", "HSE06": 0.9, "DD-r²SCAN": 0.96, "HISS": 1.02, "r²SCAN": 0.76}, {"member": "(-2/-3)", "note": "-2 is never the stable charge. Its own record has further notes. r²SCAN's rests on an extended curve.", "HSE06": 0.94, "DD-r²SCAN": 0.98, "r²SCAN": 0.88}]}, {"quantity": "the classical barrier to capturing an electron, in eV, where the level is in the gap and the curves give one under 2.5", "methods_and_checks": ["DFT, in supercells of 120 to 224 sites, with the screened hybrid HSE06, r²SCAN with 1/ε∞ of exact exchange (DD-r²SCAN), the middle-range hybrid HISS and plain r²SCAN. Each has its own band edges and its own curves, along the line between the two charges' minima. A small v is a vacancy. These missed their lab check: half of 16 in HSE06 were 0.12 to 2.3 eV where the measured activation energy is under 0.09, so a high one doesn't show that the real capture is slow."], "members": [{"member": "(+1/0)", "note": "Its own record has further notes."}, {"member": "(0/-1)", "note": "DD-r²SCAN's, HISS's and r²SCAN's rest on an extended curve.", "HSE06": 0.0, "DD-r²SCAN": 0.03, "HISS": 0.01, "r²SCAN": 0.03}, {"member": "(-2/-3)", "note": "-2 is never the stable charge. Its own record has further notes.", "HSE06": 0.08, "DD-r²SCAN": 0.01, "HISS": 0.04}]}]}